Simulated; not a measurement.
{"formula": "Ba2BiSb", "space_group": "Amm2", "property": "Mössbauer parameters", "of": {"nucleus": "121Sb"}, "method": {"name": "r²SCAN+rVV10", "program": "dft", "known_error": "In our tests its isomer shifts missed 16 measured ones by 0.5 mm/s on average, and its quadrupole couplings missed 83 measured ones of various elements, three of them Sb's, by 10% in the median."}, "notes": ["The parameters are for atoms at rest. Velocities are for the γ ray of 37.13 keV. The coupling is eQVzz, for the ground level's tabulated quadrupole moment Q of −543 mb (Stone, IAEA, INDC(NDS)-0833, 2021).", "The isomer shift is against InSb, from the density at the nucleus by a straight line that is fitted to the measured shifts of 16 sites. In our tests that line put InSb itself at +0.47 mm/s, and not at zero. How well it ranks similar crystals hasn't been tested.", "Spin–orbit coupling is left out, which can move the gradients at and beside Bi and Sb. In our tests it moved some heavy elements' by next to nothing, and Bi's in Bi₂Se₃ by over half."], "values": {"sites": {"Sb": {"isomer_shift_mm_per_s": 0.35, "quadrupole_coupling_mm_per_s": -19.63, "Vzz_1e21_V_per_m2": 44.8, "asymmetry": 0.02, "Vzz_axis": "along a (towards a neighbouring Sb)"}}}, "structure": {"cell": {"a": 7.31, "b": 4.83, "c": 18.382}, "sites": [["Ba", "2a", 0, 0, 0], ["Ba", "2a", 0, 0, 0.2465], ["Ba", "2b", 0.5, 0, 0.0443], ["Ba", "2b", 0.5, 0, 0.7908], ["Bi", "4c", 0.2884, 0, 0.4047], ["Sb", "4c", 0.199, 0, 0.6352]], "relaxed_in": "r²SCAN+rVV10", "starting_structure": "a calculated one from the Alexandria database"}, "ground_state": {"method": "r²SCAN+rVV10", "program": "dft", "energy_above_hull_meV_per_atom": 73, "magnetic_order": "none"}, "notes_on_the_results": {"notes": ["By Löwdin's projections, Sb's valence shell holds 1.57 s and 3.72 p electrons, of which the p orbital along the axis of Vzz holds 0.93 electrons, and the two across it 1.40 each on average. These counts move charge from anions to cations, so they compare only between sites with like neighbours, and to about 0.03 electron. In our tests such counts followed large changes of a gradient, but not always those of about 10%. In a few test crystals an s electron was worth about −19 mm/s of shift, and a p electron +1.", "The remaining notes are on the crystal's structure and ground state.", "Spin–orbit coupling takes the ground state's density of states at the Fermi level from 0.25 to 0.31 per eV per atom."]}, "run_times": {"this_property": ["r²SCAN+rVV10 single point with electric field gradients, 2 runs (8 atoms): 24 s (756 k-points) and 43 s (1,296 k-points) on 16 vCPUs (AMD EPYC).", "r²SCAN+rVV10 single point (8 atoms, 320 k-points): 25 s on 16 vCPUs (AMD EPYC).", "Together these used 25 vCPU-minutes."]}}